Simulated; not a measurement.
{"formula": "Ac2NiCoO6", "space_group": "R-3", "property": "relaxed structure and formation energy", "method": {"name": "r²SCAN+U (U = 2.4 eV on Ni and 2.3 eV on Co)", "program": "dft", "known_error": "On oxides and halides with a U in our tests, it missed measured formation enthalpies by 0.03 eV per atom and volumes by 1% on average."}, "notes": ["A learned potential took the relaxation's first steps, and DFT finished it. No distortion of lower symmetry was looked for, except any that an order of spins or orbitals brings, so the crystal may be unstable against one.", "The values with spin–orbit coupling rest on a further run, with no atom moved and the spins started along c. All the others leave it out.", "The hull is built from a list of measured and predicted phases of these elements, in the same method. Most of those were relaxed by a learned potential and then loosely by DFT, which in a few left the potential's cell as it was.", "The energies of the metals with a U, and of O₂, F₂ and Cl₂, each have a shift that is fitted to measured formation enthalpies.", "The formation energy is relative to Ni's fitted energy, Co's fitted energy, fcc Ac and O₂'s fitted energy.", "Actinium has no stable isotope, so this crystal is radioactive.", "In our tests on oxides, the gap in r²SCAN with a U missed measured ones by 0.5 eV on average, and was about as often too wide as too narrow.", "r²SCAN+U can choose the wrong magnetic order, or give one to a crystal that really has none."], "caution": "Some of these results are doubtful; see the notes after them.", "values": {"formation_energy_eV_per_atom": -2.526, "energy_above_hull_meV_per_atom": 0, "band_gap_eV": 0.12, "gap_is_direct": false, "least_direct_gap_eV": 1.02, "density_g_per_cm3": 9.26, "volume_Å3_per_atom": 11.98, "magnetic_order": "ferromagnetic", "kind_of_order_is_decided_in_this_method": true, "net_moment_μB_per_formula_unit": 3.0, "formation_energy_with_spin_orbit_eV_per_atom": -2.52, "band_gap_with_spin_orbit_eV": 0.12, "dimensions_of_bonding": 3, "is_polar": false, "nearest_neighbours_Å": {"Co–O": 1.91, "Ni–O": 2.01, "Ac–O": 2.67}, "neighbours": {"Ni": "6 O at 2.01 Å [NiO₆ octahedron]", "Co": "6 O at 1.91 Å [CoO₆ octahedron]", "Ac": "12 O at 2.67 to 2.87 Å [AcO₁₂ cuboctahedron]", "O": "1 Co at 1.91 Å, 1 Ni at 2.01 Å (Co–O–Ni 174°) and 4 Ac at 2.67 to 2.87 Å"}, "shortest_distances_of_other_pairs_Å": {"Ni–Ac": 3.38, "Co–Ac": 3.38, "Ac–Ac": 3.91, "Ni–Co": 3.91}, "lowest_mixture_of_other_formulas": [{"formula": "AcCoO3", "space_group": "C2/c", "share_of_atoms": 0.5, "formation_energy_eV_per_atom": -2.548, "structure_is_by_analogy": true}, {"formula": "AcNiO3", "space_group": "Pm-3m", "share_of_atoms": 0.5, "formation_energy_eV_per_atom": -2.481, "structure_is_from": "the Materials Project"}], "energy_above_that_mixture_meV_per_atom": -11}, "structure": {"cell": {"a": 5.539, "c": 13.524}, "sites": [["Ni", "3a", 0, 0, 0], ["Co", "3b", 0, 0, 0.5], ["Ac", "6c", 0, 0, 0.25], ["O", "18f", 0.0088, 0.4856, 0.2483]], "relaxed_in": "r²SCAN+U (U = 2.4 eV on Ni and 2.3 eV on Co)", "before_relaxation": {"source": "a guess, made by putting other elements into another crystal's structure, and relaxing or resizing it with learned potentials", "space_group": "R-3", "cell": {"a": 5.535, "c": 13.423}, "sites": [["Ni", "3a", 0, 0, 0], ["Co", "3b", 0, 0, 0.5], ["Ac", "6c", 0, 0, 0.25], ["O", "18f", 0.0088, 0.4744, 0.2481]]}}, "notes_on_the_results": {"notes": ["Through its 6 O, Ni shares faces with 8 Ac, and corners with 6 Co. Through its 6 O, Co shares faces with 8 Ac, and corners with 6 Ni. Through its 12 O, Ac shares faces with 4 Ni, 4 Co and 6 Ac, and corners with 12 Ac.", "Another structure of this formula, one built by analogy with a form of Sm₂NiCoO₆, in space group C2/m, is level with the crystal, and has nearly the same volume.", "The relaxed crystal is itself among the listed phases, one built by analogy with a form of La₂NiCoO₆.", "Occupations of the d shells' natural orbitals, out of 1 for each spin, with U = 2.3 eV on Co and 2.4 eV on Ni: Ni, majority 1.00 × 3, 0.94 × 2 and minority 0.99 × 3, 0.17 × 2; Co, majority 1.00 × 3, 0.68 × 2 and minority 0.99 × 2, 0.29 × 2, 0.16.", "The electrons with a U may settle in several states, and this is the lowest that a search found in this cell.", "The band gap is indirect, from the zone-boundary point k = (0.5, 0, 0.5) to the zone-boundary point k = (0, 0.5, 1). Both edges of the gap belong to the majority spin. The least direct gap within one spin lies at the zone-boundary point k = (0, 0.5, 1). Here k is in the reciprocal axes of the conventional cell."]}, "run_times": {"relaxation_and_ground_state": ["The learned potential PET-OMat, first guess at the structure, which DFT may not use (10 atoms): 14 s on 4 vCPUs (AMD EPYC).", "r²SCAN+U single point, 21 runs (10 atoms): from 16 s (162 k-points, light settings) to 81 s (6×6×6 k-mesh, spin-polarised, light settings) on 4 vCPUs (Intel Xeon), summing to 15 min.", "r²SCAN+U single point, 10 runs (spin-polarised): from 15 s (10 atoms, 400 k-points) to 2.0 min (20 atoms, 108 k-points, light settings) on 16 vCPUs, summing to 12 min.", "r²SCAN+U search for the lowest filling of the orbitals, 3 runs (10 atoms, spin-polarised, light settings): from 17 s (3×3×3 k-mesh) to 2.5 min (16 k-points) on 4 vCPUs (Intel Xeon), summing to 4.1 min.", "r²SCAN+U relaxation, 10 runs (spin-polarised): from 36 s (10 atoms, 8×8×8 k-mesh, 2 steps) to 47 min (40 atoms, 48 k-points, 18 steps) on 16 vCPUs, summing to 2.0 h.", "r²SCAN+U relaxation, with its SCF unconverged (20 atoms, 72 k-points, spin-polarised): 2.1 min on 16 vCPUs (Intel Xeon).", "r²SCAN+U relaxation, unconverged, 2 runs (spin-polarised, 30 steps): 27 min (20 atoms, 72 k-points) and 98 min (40 atoms, 36 k-points) on 16 vCPUs (Intel Xeon).", "r²SCAN+U single point with band energies, 3 runs (10 atoms, 8×8×8 k-mesh, spin-polarised): from 31 s (bands at 49 k-points) to 47 s (bands at 172 k-points) on 16 vCPUs (Intel Xeon), summing to 1.9 min.", "r²SCAN+U single point with band energies (10 atoms, 98 k-points, bands at 14 k-points, spin-polarised): 29 s on 4 vCPUs (Intel Xeon).", "r²SCAN+U+SOC single point with band energies (10 atoms, 98 k-points, bands at 14 k-points): 61 s on 16 vCPUs (Intel Xeon).", "Together these used 72 vCPU-hours."]}}